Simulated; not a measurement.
{"formula": "LaFe4P12", "space_group": "Im-3", "property": "shifts of the vibrations at Γ with pressure", "method": {"name": "harmonic modes at Γ, from force constants by perturbation theory in r²SCAN, in cells with 2% less and more volume, with the shape and atoms relaxed", "program": "The DFT code, with our own scripts for the modes and their slopes", "known_error": "In our only test on a metal, Sb, the slope was nearly twice the measured one, while in 14 insulators without moments, half of 62 measured slopes, all under 10 cm⁻¹ per GPa, were met within 0.4."}, "notes": ["A Grüneisen parameter is −d ln ν/d ln V, and a slope is that times the frequency over the bulk modulus, both at zero pressure and 0 K.", "In our tests, two codes' Grüneisen parameters differed by up to 0.15 for lines above 170 cm⁻¹, and mostly by up to 0.4 for those from 90 to 150, and none under 90 was compared. For a line near 90 cm⁻¹ that pressure softens fast, they were −5.9 and −4.4.", "In our tests on 20 non-magnetic metals in r²SCAN, 1.5 times the k-points along each axis changed the highest line's Grüneisen parameter by 3% or less in 18, and by 10 and 14% in the other two.", "The k-points can move a metal's low modes far: in our tests a denser mesh raised one by half in one metal, and made a large imaginary one real in another."], "caution": "Some of these results are doubtful; see the notes after them.", "values": {"highest_mode_slope_cm-1_per_GPa": 4.3, "highest_mode_gruneisen_parameter": 1.66, "least_gruneisen_parameter_of_modes_from_50_cm-1": 0.57, "modes": [{"frequency_cm-1": 119, "symmetry": "Tu", "allowed_in": "infrared", "gruneisen_parameter": 2.1, "slope_cm-1_per_GPa": 1.6, "kinetic_energy_and_motion": "La 77%, P 15%"}, {"frequency_cm-1": 213, "symmetry": "Tu", "allowed_in": "infrared", "gruneisen_parameter": 0.75, "slope_cm-1_per_GPa": 1.0, "kinetic_energy_and_motion": "P 87%"}, {"frequency_cm-1": 215, "symmetry": "Au", "allowed_in": "neither Raman nor infrared", "gruneisen_parameter": 0.57, "slope_cm-1_per_GPa": 0.8, "kinetic_energy_and_motion": "Fe 79%, P 21%"}, {"frequency_cm-1": 260, "symmetry": "Tu", "allowed_in": "infrared", "gruneisen_parameter": 0.9, "slope_cm-1_per_GPa": 1.4, "kinetic_energy_and_motion": "P 62%, Fe 38%"}, {"frequency_cm-1": 266, "symmetry": "Eu", "allowed_in": "neither Raman nor infrared", "gruneisen_parameter": 1.04, "slope_cm-1_per_GPa": 1.7, "kinetic_energy_and_motion": "Fe 77%, P 23%"}, {"frequency_cm-1": 270, "symmetry": "Tg", "allowed_in": "Raman", "gruneisen_parameter": 0.69, "slope_cm-1_per_GPa": 1.1, "kinetic_energy_and_motion": "P 100%"}, {"frequency_cm-1": 292, "symmetry": "Tu", "allowed_in": "infrared", "gruneisen_parameter": 1.86, "slope_cm-1_per_GPa": 3.3, "kinetic_energy_and_motion": "Fe 64%, P 35%; stretches Fe–P"}, {"frequency_cm-1": 302, "symmetry": "Tg", "allowed_in": "Raman", "gruneisen_parameter": 0.85, "slope_cm-1_per_GPa": 1.6, "kinetic_energy_and_motion": "P 100%"}, {"frequency_cm-1": 325, "symmetry": "Tu", "allowed_in": "infrared", "gruneisen_parameter": 1.99, "slope_cm-1_per_GPa": 4.0, "kinetic_energy_and_motion": "Fe 66%, P 34%; stretches Fe–P"}, {"frequency_cm-1": 327, "symmetry": "Tg", "allowed_in": "Raman", "gruneisen_parameter": 1.6, "slope_cm-1_per_GPa": 3.2, "kinetic_energy_and_motion": "P 100%; stretches Fe–P"}, {"frequency_cm-1": 330, "symmetry": "Eg", "allowed_in": "Raman", "gruneisen_parameter": 1.68, "slope_cm-1_per_GPa": 3.4, "kinetic_energy_and_motion": "P 100%; stretches P–P"}, {"frequency_cm-1": 336, "symmetry": "Ag", "allowed_in": "Raman", "gruneisen_parameter": 1.53, "slope_cm-1_per_GPa": 3.2, "kinetic_energy_and_motion": "P 100%; stretches P–P"}, {"frequency_cm-1": 359, "symmetry": "Au", "allowed_in": "neither Raman nor infrared", "gruneisen_parameter": 1.73, "slope_cm-1_per_GPa": 3.8, "kinetic_energy_and_motion": "P 79%, Fe 21%; stretches Fe–P"}, {"frequency_cm-1": 364, "symmetry": "Tu", "allowed_in": "infrared", "gruneisen_parameter": 2.14, "slope_cm-1_per_GPa": 4.8, "kinetic_energy_and_motion": "Fe 54%, P 46%; stretches Fe–P"}, {"frequency_cm-1": 368, "symmetry": "Eu", "allowed_in": "neither Raman nor infrared", "gruneisen_parameter": 1.77, "slope_cm-1_per_GPa": 4.0, "kinetic_energy_and_motion": "P 77%, Fe 23%; stretches Fe–P"}, {"frequency_cm-1": 376, "symmetry": "Tu", "allowed_in": "infrared", "gruneisen_parameter": 1.24, "slope_cm-1_per_GPa": 2.9, "kinetic_energy_and_motion": "P 78%, Fe 20%; stretches P–P and Fe–P"}, {"frequency_cm-1": 380, "symmetry": "Tg", "allowed_in": "Raman", "gruneisen_parameter": 1.46, "slope_cm-1_per_GPa": 3.4, "kinetic_energy_and_motion": "P 100%; stretches Fe–P"}, {"frequency_cm-1": 416, "symmetry": "Eg", "allowed_in": "Raman", "gruneisen_parameter": 2.01, "slope_cm-1_per_GPa": 5.1, "kinetic_energy_and_motion": "P 100%; stretches P–P"}, {"frequency_cm-1": 424, "symmetry": "Ag", "allowed_in": "Raman", "gruneisen_parameter": 1.9, "slope_cm-1_per_GPa": 4.9, "kinetic_energy_and_motion": "P 100%; stretches P–P"}, {"frequency_cm-1": 429, "symmetry": "Tu", "allowed_in": "infrared", "gruneisen_parameter": 1.66, "slope_cm-1_per_GPa": 4.3, "kinetic_energy_and_motion": "P 91%; stretches P–P"}], "bulk_modulus_GPa": 163}, "measured": ["Measured: bulk modulus 150 GPa (powder, high-pressure synchrotron XRD)."], "structure": {"cell": {"a": 7.804}, "sites": [["La", "2a", 0, 0, 0], ["Fe", "8c", 0.25, 0.25, 0.25], ["P", "24g", 0, 0.1514, 0.3537]], "relaxed_in": "r²SCAN", "starting_structure": "a measured one from the Crystallography Open Database"}, "ground_state": {"method": "r²SCAN", "program": "dft", "energy_above_hull_meV_per_atom": 0, "magnetic_order": "none"}, "notes_on_the_results": {"notes": ["If it's really a metal, free electrons largely hide the infrared lines.", "A separate calculation of its harmonic spectrum, by frozen waves, found no imaginary mode at its own wavevectors.", "The remaining notes are on the crystal's structure and ground state.", "The ground state's Fermi level lies about 1.0 eV below a gap of about 0.4 eV, with 1 hole between them for every 17 atoms."]}, "run_times": {"this_property": ["r²SCAN relaxation in a fixed cell, 3 runs (17 atoms, 8×8×8 k-mesh): from 12 s (3 steps) to 13 s (2 steps) on 16 vCPUs (AMD EPYC), summing to 37 s.", "r²SCAN DFPT Γ-point phonons with their ground state, 3 runs (17 atoms, 8×8×8 k-mesh): 20 to 28 min each on 16 vCPUs (AMD EPYC), summing to 72 min.", "Together these used 19 vCPU-hours."]}}